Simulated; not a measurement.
{"formula": "Cs6IBr5", "space_group": "C2/m", "property": "refractive index and optical absorption", "method": {"name": "r²SCAN+rVV10 by independent particles, moved to HSE06's gap, without excitons, local fields, phonons or spin–orbit coupling", "program": "dft", "known_error": "In our tests on 54 crystals with direct gaps over 1.2 eV, it missed the refractive index measured below the gap by 3% on average, while Abbe numbers were about a quarter too high, and absorption near the edge was often only half the measured."}, "notes": ["The onsets rest on HSE06's gap, which is too narrow in such halides, and leave out excitons, which lower a real edge and so take back part of that error. In our tests on five, that gap lay from 1.5 eV under the measured edge of absorption to 0.3 above it.", "The remaining notes are on the crystal's structure and ground state.", "The gap of a halide in r²SCAN+rVV10 is typically 25 to 35% too narrow, by our tests.", "With spin–orbit coupling a gap in r²SCAN+rVV10 is usually too narrow, so it needn't be nearer the real one than the gap without."], "caution": "Some of these results are doubtful; see the notes after them.", "values": {"refractive_index_at_long_wavelengths": 1.64, "electronic_permittivity": 2.68, "refractive_index_at_589_nm": 1.66, "birefringence_at_long_wavelengths": 0.0, "birefringence_at_589_nm": 0.0, "abbe_number": 35, "onset_of_direct_absorption_at_1_per_μm_eV": 5.26, "onset_above_band_gap_eV": 0.06, "onset_of_direct_absorption_at_10_per_μm_eV": 5.84, "direct_absorption_at_589_nm_per_μm": 0, "efficiency_of_an_ideal_solar_cell_0.5_μm_thick_by_direct_absorption_percent": 0.0}, "structure": {"cell": {"a": 8.941, "b": 15.484, "c": 8.937, "beta": 109.53}, "sites": [["Cs", "4i", 0.2601, 0, 0.7457], ["Cs", "8j", 0.2418, 0.3276, 0.7434], ["I", "2a", 0, 0, 0], ["Br", "2d", 0, 0.5, 0.5], ["Br", "4g", 0, 0.3323, 0], ["Br", "4h", 0, 0.1622, 0.5]], "relaxed_in": "r²SCAN+rVV10", "starting_structure": "a calculated one from the Alexandria database"}, "ground_state": {"method": "r²SCAN+rVV10", "program": "dft", "energy_above_hull_meV_per_atom": 46, "magnetic_order": "none"}, "notes_on_the_results": {"notes": ["Every transition is moved up by 0.61 eV, which makes the least direct gap 5.20 eV, as in HSE06. That is also its band gap.", "The transition across r²SCAN+rVV10's least direct gap, at Γ, is allowed: its Kane energy 2|p|²/m is 1.05 eV, as a mean over polarisations. Another strong transition lies only 0.04 eV higher, and isn't counted.", "The polarisations' onsets lie close together: their spread, from where one reaches 1 per μm to where all do, is 0.03 eV.", "Up to 12 eV, the mean ε₂, smoothed by 0.1 eV, has peaks of 3.0 at 7.8 eV and 3.8 at 9.0 eV.", "Spin–orbit coupling, which is left out, narrows the least direct gap by 0.27 eV, and may move the onsets by as much."]}, "run_times": {"this_property": ["HSE06 single point with band energies (12 atoms, 12 k-points, bands at 5 k-points): 18 s on 16 vCPUs (AMD EPYC).", "r²SCAN+rVV10 single point with independent-particle optics (12 atoms, 36 k-points, 148 bands, k·p interpolation between the k-points): 1.8 min on 4 vCPUs (Intel Xeon).", "r²SCAN+rVV10 single point with independent-particle optics (12 atoms, 36 k-points, 1 k-point for the optics, 49 empty bands): 54 s on 4 vCPUs (Intel Xeon).", "Together these used 15 vCPU-minutes."]}}